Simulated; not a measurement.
{"formula": "Ca3RhSi3", "space_group": "Cmcm", "property": "electric field gradients and quadrupole couplings", "method": {"name": "r²SCAN", "program": "dft", "known_error": "In our tests on 74 crystals, 83 quadrupole couplings of various elements lay typically 10% from the measured ones, and within 25% four times in five, though small ones can be far off."}, "notes": ["The gradients are for atoms at rest. Vzz is the tensor's principal value of largest size. A coupling is the size of eQVzz/h, for the isotope's tabulated quadrupole moment Q (Stone, IAEA, INDC(NDS)-0833, 2021). A site's number counts its element's sites in the structure's order."], "caution": "Some of these results are doubtful; see the notes after them.", "structure": {"cell": {"a": 4.191, "b": 10.669, "c": 13.146}, "sites": [["Ca", "4c", 0, 0.0149, 0.25], ["Ca", "8f", 0, 0.2727, 0.603], ["Rh", "4a", 0, 0, 0], ["Si", "4c", 0, 0.3128, 0.25], ["Si", "8f", 0, 0.439, 0.0876]], "relaxed_in": "r²SCAN", "starting_structure": "a calculated one from the Alexandria database"}, "values": {"sites": {"Ca1": {"Vzz_1e21_V_per_m2": -1.38, "asymmetry": 0.17, "Vzz_axis": "along c (towards a neighbouring Rh)", "isotope": "43Ca", "quadrupole_coupling_size_MHz": 1.36, "highest_NQR_line_MHz": 0.291}, "Ca2": {"Vzz_1e21_V_per_m2": -1.68, "asymmetry": 0.08, "Vzz_axis": "at 56° to its shortest bond (to Si)", "isotope": "43Ca", "quadrupole_coupling_size_MHz": 1.65, "highest_NQR_line_MHz": 0.354}, "Rh": {"Vzz_1e21_V_per_m2": 6.84, "asymmetry": 0.5}, "Si1": {"Vzz_1e21_V_per_m2": -4.08, "asymmetry": 0.62}, "Si2": {"Vzz_1e21_V_per_m2": 3.92, "asymmetry": 0.85}}}, "ground_state": {"method": "r²SCAN", "program": "dft", "energy_above_hull_meV_per_atom": 82, "magnetic_order": "none"}, "notes_on_the_results": {"notes": ["At Rh, Si1 and Si2, a coarser mesh of k-points may change the gradient by up to a quarter, or by 0.04 × 10²¹ V/m² where it is small.", "Where the asymmetry is near 1, Vzz's sign and axis say little."]}, "run_times": {"this_property": ["r²SCAN single point with electric field gradients, 2 runs (14 atoms): 7 s (324 k-points) and 14 s (648 k-points) on 16 vCPUs (AMD EPYC)."]}}